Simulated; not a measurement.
{"formula": "Li4CuWO6", "space_group": "C2", "property": "band gap", "method": {"name": "HSE06, without phonons or spin–orbit coupling, but for the values that name the coupling", "program": "dft", "known_error": "In our tests on nine magnetic oxides of copper, HSE06's gap was always wider than the measured one, by 1.4 eV on average."}, "notes": ["Whether the gap is direct is judged in the zone of the magnetic cell, which is twice as large as the crystal's primitive cell and folds its bands.", "Excitations within a partly filled d shell can absorb light far below this gap.", "That is with the moments along c, and is only an estimate, since a magnet's band edges may be other states in the two methods.", "The remaining notes are on the crystal's structure and ground state.", "r²SCAN can choose the wrong magnetic order, or give one to a crystal that really has none."], "caution": "The crystal's structure or ground state is in some doubt; see the notes after the results.", "values": {"band_gap_eV": 3.41, "gap_type": "indirect", "least_direct_gap_eV": 3.48, "band_gap_with_spin_orbit_eV": 3.4, "sizes_of_the_largest_moments_within_atomic_spheres_μB": {"Cu": 0.74}}, "structure": {"cell": {"a": 5.031, "b": 8.979, "c": 5.026, "beta": 107.72}, "sites": [["Li", "2a", 0, 0, 0], ["Li", "2a", 0, 0.3247, 0], ["Li", "2a", 0, 0.6747, 0], ["Li", "2b", 0, 0.1756, 0.5], ["Cu", "2b", 0, 0.8397, 0.5], ["W", "2b", 0, 0.5102, 0.5], ["O", "4c", 0.2258, 0.5008, 0.2593], ["O", "4c", 0.236, 0.6526, 0.738], ["O", "4c", 0.2417, 0.3482, 0.7214]], "relaxed_in": "r²SCAN", "starting_structure": "a calculated one from the Open Quantum Materials Database"}, "ground_state": {"method": "r²SCAN", "program": "dft", "energy_above_hull_meV_per_atom": 68, "band_gap_eV": 1.01, "band_gap_with_spin_orbit_eV": 1.01, "magnetic_order": "antiferromagnetic", "kind_of_order_is_decided_in_this_method": false}, "notes_on_the_results": {"notes": ["The gap with spin–orbit coupling is HSE06's, less the 0.01 eV that the coupling takes from the gap in r²SCAN on this structure.", "The remaining notes are on the crystal's structure and ground state.", "The magnetic order is undecided, since the lowest states are too close to rank with confidence.", "The gap depends on the order: in r²SCAN and on the same k-points, another state, with a net moment of 1.0 μB per formula unit, has a gap that is 0.15 eV narrower."]}, "run_times": {"this_property": ["HSE06 single point with band energies (24 atoms, 32 k-points, bands at 3 k-points, spin-polarised): 96 s on 16 vCPUs (Intel Xeon)."]}}